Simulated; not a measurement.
{"formula": "Th2O(PO4)2", "space_group": "Cmce", "property": "point defect", "of": {"defect": "interstitial Th"}, "method": {"name": "HSE06 supercell at one k-point, with the atoms held where r²SCAN left them after a search in PBEsol, and corrected for its size", "program": "VASP 6.6.1, with our DFT code for the band gap and the permittivities, and pydefect 0.10.1 for the correction"}, "notes": ["Charges from +4 to −4 were calculated, in a supercell of 104 atoms whose images lie 11.7 Å apart. There, at one mean-value k-point, away from Γ, VASP relaxed 27 defect structures with PBEsol, and then, with r²SCAN, the best at each charge that the defect held. A relaxation stops, often at its first step in the second functional, once it is predicted to gain under 4 meV more in the first or 8 meV in the second, and that gain is counted. One that runs out of steps may have up to 50 meV left. The size correction (after Kumagai and Oba) uses a static permittivity of 8.7 to 9.6 by axis.", "Where Th has a partly filled d or f shell, its levels are less sure, since its structures and spins come from semilocal functionals, and a hybrid too can misplace such a shell. Much of the conduction-band bottom lies on Th, whose 5f levels r²SCAN misplaces, so the defect's levels are less sure than usual.", "Each charge's spin was chosen at a k-point that splits degenerate levels, and in PBEsol unless another came close there, so a higher one may be the true one. Only its likeliest places were calculated, so a lower one may have been missed. Only the nearest neighbours are listed, so longer bonds may be left out.", "The remaining notes are on the crystal's structure and ground state.", "The gap in r²SCAN is typically 20 to 30% too narrow, by our tests."], "caution": "Some of these results are doubtful; see the notes after them.", "values": {"host_band_gap_eV": 6.95, "stable_charges": null, "transition_levels": [{"charges": "+4/+2", "above_valence_band_eV": 3.27, "below_conduction_band_eV": 3.68}, {"charges": "+2/+1", "above_valence_band_eV": 5.36, "below_conduction_band_eV": 1.59}, {"charges": "+1/-3", "above_valence_band_eV": null, "below_conduction_band_eV": null}]}, "structure": {"cell": {"a": 7.219, "b": 9.266, "c": 12.915}, "sites": [["Th", "8f", 0, 0.2072, 0.0725], ["P", "8f", 0, 0.1104, 0.3595], ["O", "4a", 0, 0, 0], ["O", "8f", 0, 0.0519, 0.6236], ["O", "8f", 0, 0.1462, 0.2448], ["O", "16g", 0.167, 0.1822, 0.416]], "relaxed_in": "r²SCAN", "starting_structure": "a calculated one from the Materials Project"}, "ground_state": {"method": "r²SCAN", "program": "our DFT code", "energy_above_hull_meV_per_atom": 9, "magnetic_order": "none"}, "notes_on_the_results": {"notes": ["VASP then ran HSE06 on nine of the defect's structures and on the perfect cell, with the atoms held. Those are the states that were stable in r²SCAN or might become so, with any other spin that lay lowest in PBEsol but that neither of the two could hold, and the hybrid hasn't tested any other charge. The valence-band top is the perfect cell's highest level, moved by r²SCAN's step from its k-point to the true top, and the gap of 7.0 eV is HSE06's by our DFT code. These values leave out spin–orbit coupling, which narrows the ground state's gap by 0.10 eV.", "As the Fermi level rises through the gap, the defect's charge seems to go from +4 to +2, then +1, then −3. (+4/+2) lies 3.27 eV above the valence-band top and 3.68 eV below the conduction-band bottom. It takes more than one electron at once (negative U), and there the charge +3 lies 0.76 eV higher. (+2/+1) lies 5.36 eV above the valence-band top and 1.59 eV below the conduction-band bottom. (+1/−3) isn't settled: at a charge of 0, a further electron may well be held like the one before it, but this method can't show by how much. The charge of −3 may not be stable at all, since the state at a charge of 0 may lie lower.", "Counting from the valence-band top, the study from r²SCAN's energies, in the same gap, has (+4/+2) at 3.22 eV; (+2/+1) at 5.17 eV; (+1/−3) unsettled at 6.09 eV. Not all of that study's levels are settled.", "At a charge of +4, it has 8 O at 2.27 to 2.74 Å, and one O atom has moved 1.0 Å towards it. At a charge of +2, it has 5 O at 2.13 to 2.56 Å, and one P atom has moved 1.2 Å away from it. At a charge of +1, with one unpaired electron and 92% of the atoms' spin on two Th, it has 5 O at 2.19 to 2.62 Å, and one P atom has moved 1.2 Å away from it. At a charge of −3, with one unpaired electron and 59% of the atoms' spin on two Th, it has 2 O at 2.12 to 2.57 Å, and 2 O atoms have moved 1.4 Å off their sites.", "These further numbers aren't settled. By HSE06's own states, at +4, +3, +2, +1, 0, −1, −2, −3 and −4, (+1/−3) lies 0.76 eV below the conduction-band bottom, and (+1/0) lies 1.16 eV inside the conduction band.", "HSE06 often makes so wide a gap too narrow, by a few tenths of an eV or, in the widest, by over 2 eV, so levels may lie further from one edge or both than is given, and one just inside the true gap may be missed."], "on_the_method": {"known_error": "This sort of defect wasn't checked systematically, but donors' levels deeper than 0.1 eV were 0.3 eV from measured ones on average, and anion vacancies' 0.5 eV."}}, "run_times": {"this_property": ["Our DFT code, r²SCAN single point (26 atoms, 24 k-points): 16 s on 4 vCPUs (Intel Xeon).", "Our DFT code, HSE06 single point (26 atoms, 16 k-points): 49 s on 16 vCPUs (AMD EPYC).", "Our DFT code, r²SCAN single point with band energies (26 atoms, 75 k-points, bands at 4 k-points): 6 s on 16 vCPUs (AMD EPYC).", "Our DFT code, r²SCAN DFPT Γ-point phonons, permittivity and Born charges with their ground state (26 atoms, 24 k-points, further k-points of its own for the field's response): 84 s on 16 vCPUs (Intel Xeon).", "pydefect, finite-size charge corrections, 41 runs: 1 to 4 s each on 4 vCPUs, summing to 85 s.", "Its runs, timed or not, include those on the perfect crystal, and the semilocal search for the defect's structures."]}}